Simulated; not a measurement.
{"step": "ring-C6* → chain-C6*", "abbreviations": {"ring-C6": "a ring of bare carbon atoms, C6", "chain-C6": "a chain of bare carbon atoms, C6"}, "face": "CsCl-type RuSi(110)", "about": "Part of a survey of atoms and small clusters of C, B, Si and P, some with N or O, which a precursor or co-reactant might leave in the thermal atomic layer deposition of RuSi on itself. The slab was cut from the crystal at rev-vdW-DF2's lattice (a = 2.931 Å), and is 6.3 Å thick, with its lowest 50% of atoms held and Ru and Si outermost. In rev-vdW-DF2 it had the lowest surface energy of 8 endings of 5 low-index faces that aren't polar, each in its smallest cell, at chemical potentials midway between those of the film's equilibria with its two neighbouring solids. In rev-vdW-DF2's tests of this slab with Cl, CO and an adatom, a finer k-mesh than the energies' moved an energy of adsorption by up to 0.03 eV (1.5%), a wider cell (where the site was the same) by 0.02 eV (1.1%), and more held layers by 0.04 eV (2.2%), where the percentages are of those energies' mean size. The film is taken to be this form of the crystal, though it may grow in another, or be amorphous.", "method": "Plane-wave PAW DFT in our DFT code. rev-vdW-DF2 made the structures and vibrations, from starts that learned potentials proposed, and r²SCAN+rVV10, optB88-vdW and RPBE are single points on those structures. optB88-vdW is close kin to rev-vdW-DF2, so their agreement shows little, and RPBE has no dispersion, so it binds large fragments too weakly. A star marks what is adsorbed. Each fragment is alone in its cell on a clean face, where a film that grows is crowded and rough. Energies are electronic, with no zero-point energy unless they say so. The slab is Ru32Si32, with its lowest 32 atoms held, in a cell of 0.97 nm² by 22.5 Å, with a dipole correction. Its k-mesh is 2×2 shifted for structures and 3×3 for energies, which are extrapolated from a Gaussian smearing of 0.2 eV. Each energy had a search for lower electronic states. rev-vdW-DF2's also tested for a magnet, and the other methods have spin only where it found one. Wavenumbers are with the slab held still, so by the reduced mass the stretch of a bond to one of its atoms is too low, by up to about half where that atom is much the lighter. Reactants and products are each at their lowest found, and apart, from runs that aren't among those timed here. Atoms count as bonded within 1.22 times the sum of their covalent radii plus 0.1 Å, and hollows of different stacking aren't told apart.", "search": "The learned potential PET-MAD began 18 scans and 40 guesses with the bonds half made, and refined the lowest, which it also tried at 24 other places. Another learned potential climbed from 32 copies of the lowest tops. DFT tried 1 of the lowest paths, and a lower one may exist. Moves between sites and conformers are taken to be faster than the step. One calculator jumped between all these structures, which is the likely cause of any warning on its trajectory's energy.", "known_errors": ["Against 15 barriers of small molecules on Ru, Rh, Ir and NiAl, derived from measurements (three are those of functionals that match molecular beams, one of them RPBE), the mean absolute error was 0.41 eV (46% of the mean size) in rev-vdW-DF2, 0.50 (55%) in r²SCAN+rVV10, 0.35 (39%) in optB88-vdW and 0.16 (18%) in RPBE. On average rev-vdW-DF2 put the 7 from the gas 0.56 eV (77%) too low, the 5 splittings on the surface 0.29 eV (31%) too low and the 3 recombinations 0.28 eV (22%) too high. In rev-vdW-DF2, 29 differences between them of over 0.2 eV (0.87 on average) were 58% off, and 86% had the right sign. So rev-vdW-DF2 missed our pass mark (0.2 eV and 25%, with differences under 50% off and 85% right in sign). RPBE met it. Trends between faces are barely tested. No measured case had a halogen, a precursor or a large ligand, or was on Mo or a silicide.", "No measured case had B, Si, P, a bare cluster or a C–C scission, and the error in an energy of formation grows with each atom.", "A random 162 steps were searched again on PET-MAD alone, about three times as hard and from another seed. In rev-vdW-DF2 its top was over 0.1 eV lower (about 14% of a typical barrier) in 24, and that much higher in 11. Only 10 of the lower ones were converged saddles that lead to the products, and those were at most 0.5 eV lower.", "As a test of the program alone, VASP made r²SCAN+rVV10 single points on the same structures for 1099 steps of smaller fragments without spin. Its barriers differed from our DFT code's by a mean 0.004 eV (0.6% of their mean size), and by at most 0.03."], "outcome": "The top is a saddle that was converged on DFT's forces, with a negative curvature along its mode. DFT relaxations from its two sides gave the structures before and after it. Those could stop at 0.05 eV/Å, so either may be a shelf and no true minimum.", "top_above_the_reactants_eV": {"rev-vdW-DF2": 1.55, "r²SCAN+rVV10": 1.51, "optB88-vdW": 1.9, "RPBE": 1.5, "range": "0.40 eV, 25% of their mean size (0.39 eV without RPBE)"}, "reaction_energy_eV": {"rev-vdW-DF2": 0.13, "r²SCAN+rVV10": 0.19, "optB88-vdW": 0.3, "RPBE": -0.13, "range": "0.43 eV, 229% of their mean size (0.17 eV without RPBE)", "signs": "differ, but only by RPBE's"}, "rates": {"about": "By transition-state theory, at kT/h over the highest in free energy of the top and the two sides, with no tunnelling, diffusion or count of equivalent paths. Where two fragments meet, a constant is per site, and is to be multiplied by both coverages. The adsorbate's atoms vibrate harmonically on a rigid slab, with imaginary modes and those under 50 cm⁻¹ raised to that, which understates the entropy of what is loosely bound.", "°C": [200, 300, 400], "forward": {"rev-vdW-DF2_zero_point_change_to_the_top_eV": -0.08, "rev-vdW-DF2_prefactor_over_the_top_at_300_°C_per_s": "1.9e+13", "log10_rate_constant_per_s": {"rev-vdW-DF2": [-2.5, 0.3, 2.3], "r²SCAN+rVV10": [-2.1, 0.7, 2.6], "optB88-vdW": [-6.2, -2.7, -0.3], "RPBE": [-2.0, 0.8, 2.7], "range": [4.2, 3.5, 3.0], "range_without_RPBE": [4.1, 3.4, 2.9]}}, "backward": {"rev-vdW-DF2_zero_point_change_to_the_top_eV": 0.03, "rev-vdW-DF2_prefactor_over_the_top_at_300_°C_per_s": "4.2e+11", "log10_rate_constant_per_s": {"rev-vdW-DF2": [-3.7, -1.1, 0.7], "r²SCAN+rVV10": [-2.7, -0.3, 1.4], "optB88-vdW": [-5.6, -2.7, -0.6], "RPBE": [-6.0, -3.0, -0.9], "range": [3.3, 2.7, 2.3], "range_without_RPBE": [2.9, 2.4, 2.0]}}}, "in_rev-vdW-DF2": {"apart": {"ring-C6*": "C to 1 Ru and 1 Si (×4); C to 2 Ru (×2)", "chain-C6*": "C to 2 Ru and 1 Si (×2); C to 1 Ru (×2)"}, "along_the_path": {"before": {"eV_against_the_top_on_the_structures_mesh": -1.29, "parting_C5–C6_Å": 1.46, "bonded": "C to 2 Ru (×2); C to 1 Ru and 1 Si (×4)"}, "top": {"eV_against_the_top_on_the_structures_mesh": 0.0, "parting_C5–C6_Å": 2.17, "bonded": "C to 2 Ru (×2); C to 1 Ru and 1 Si (×2); C to 2 Ru and 1 Si (×2)"}, "after": {"eV_against_the_top_on_the_structures_mesh": -0.4, "parting_C5–C6_Å": 2.94, "bonded": "C to 2 Ru (×2); C to 1 Ru and 1 Si (×2); C to 2 Ru and 1 Si (×2)"}}, "at_the_top": {"bonds_to_the_slab_Å": {"C1–Ru(s)": [2.09, 2.23], "C2–Si(s)": [1.9], "C2–Ru(s)": [2.19], "C3–Si(s)": [1.9], "C3–Ru(s)": [2.19], "C4–Ru(s)": [2.09, 2.23], "C5–Si(s)": [1.84], "C5–Ru(s)": [2.16, 2.54], "C6–Si(s)": [1.84], "C6–Ru(s)": [2.16, 2.54]}, "own_bonds_Å": {"C1–C2": 1.44, "C2–C3": 1.45, "C3–C4": 1.44, "C4–C5": 1.38, "C1–C6": 1.38}, "bader_charge_e": -3.38, "bader_charges_e": {"C1": -0.22, "C2": -0.64, "C3": -0.64, "C4": -0.22, "C5": -0.83, "C6": -0.83}, "work_function_eV": {"clean": 5.14, "with_it": 4.97}, "d_band_centre_of_the_bonded_atoms_when_clean_eV": -1.33, "largest_move_of_a_slab_atom_Å": 0.38, "wavenumbers_cm-1": "462i 245 347 412 451 457 472 493 536 580 581 628 816 953 1092 1153 1370 1387", "structure_Å": "C1 0.00 0.00 1.55; C2 1.44 -0.02 1.57; C3 2.28 1.16 1.57; C4 1.78 2.51 1.55; C5 0.46 2.89 1.38; C6 -0.79 1.11 1.38; Ru(s) 0.81 1.31 -0.05; Ru(s) -0.90 -0.96 -0.07; Si(s) 1.91 -1.21 0.15; Si(s) 3.55 1.12 0.16; Ru(s) 2.39 3.68 -0.07; Si(s) -0.39 3.90 0.10; Si(s) -2.03 1.58 0.10"}}, "doubts": ["Some of these results are doubtful; see the notes after them."], "notes_on_the_results": {"doubts": ["ring-C6* moves an atom of the slab by 1.37 Å, so it doesn't simply lie on the face as that was cut."]}, "run_times": ["a search for a fragment's poses with the learned potential PET-MAD (70 atoms): 428 s on 16 vCPUs (AMD EPYC).", "a search for a step's saddles with the learned potential PET-MAD (70 atoms): 318 s on 16 vCPUs (AMD EPYC).", "rev-vdW-DF2 search for a saddle and its ends in our DFT code, with the learned potential PET-MAD choosing the steps (70 atoms): 181 s on 16 vCPUs (AMD EPYC).", "rev-vdW-DF2 relaxation of a slab in our DFT code (64 atoms): 22 s on 16 vCPUs (AMD EPYC).", "rev-vdW-DF2 single point on a slab in our DFT code, with a search for lower electronic states, 3 runs (64 to 70 atoms): 13 to 251 s each on 16 vCPUs (AMD EPYC, Intel Xeon).", "r²SCAN+rVV10 single point on a slab in our DFT code, with a search for lower electronic states, 2 runs (64 to 70 atoms): 57 to 76 s each on 16 vCPUs (AMD EPYC).", "optB88-vdW single point on a slab in our DFT code, with a search for lower electronic states, 2 runs (64 to 70 atoms): 25 to 57 s each on 16 vCPUs (AMD EPYC, Intel Xeon).", "RPBE single point on a slab in our DFT code, with a search for lower electronic states, 2 runs (64 to 70 atoms): 15 to 21 s each on 16 vCPUs (AMD EPYC).", "searches for saddles and their ends with a learned potential, and not DFT (70 atoms): 16 s on one shared H100.", "rev-vdW-DF2 force constants of an adsorbate by finite differences in our DFT code (70 atoms): 312 s on 16 vCPUs (AMD EPYC)."]}